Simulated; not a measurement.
{"formula": "BaCO3", "space_group": "Pnma", "property": "point defect", "of": {"defect": "F on O's site", "site": ["O", "8d", 0.0825, 0.0406, 0.8163]}, "method": {"name": "DD-RSH-CAM supercell at one k-point, with the atoms held where r²SCAN left them after a search in PBEsol, and corrected for its size", "program": "VASP 6.6.1, with our DFT code for the band gap and the permittivities, and pydefect 0.10.1 for the correction", "known_error": "Seventeen donors' levels were 0.19 eV from measured ones on average, but the six deeper than 0.1 eV were 0.4 off and the worst 1.7."}, "notes": ["Charges from +1 to −1 were calculated, in a supercell of 80 atoms whose images lie 11.0 Å apart. There, at one mean-value k-point, away from Γ, VASP relaxed twelve defect structures with PBEsol, and then, with r²SCAN, the best at each charge that the defect held. A relaxation stops, often at its first step in the second functional, once it is predicted to gain under 4 meV more in the first or 8 meV in the second, and that gain is counted. One that runs out of steps may have up to 50 meV left. The size correction (after Kumagai and Oba) uses a static permittivity of 6.9 to 7.8 by axis. Of two sites it is on the one that is lowest at a charge of +1, by 0.01 eV in PBEsol. Its other charges were started only there, and on another site its levels may differ.", "Only the nearest neighbours are listed, so longer bonds may be left out.", "The remaining notes are on the crystal's structure and ground state.", "The gap in r²SCAN is typically 20 to 30% too narrow, by our tests."], "caution": "Some of these results are doubtful; see the notes after them.", "values": {"host_band_gap_eV": 9.1, "stable_charges": [1, 0, -1], "transition_levels": [{"charges": "+1/0", "above_valence_band_eV": 5.55, "below_conduction_band_eV": 3.55}, {"charges": "0/-1", "above_valence_band_eV": 5.7, "below_conduction_band_eV": 3.4}]}, "structure": {"cell": {"a": 6.396, "b": 5.332, "c": 8.948}, "sites": [["Ba", "4c", 0.2458, 0.25, 0.0838], ["C", "4c", 0.0823, 0.25, 0.7441], ["O", "4c", 0.0892, 0.25, 0.6001], ["O", "8d", 0.0825, 0.0406, 0.8163]], "relaxed_in": "r²SCAN", "starting_structure": "a measured one from the Crystallography Open Database"}, "ground_state": {"method": "r²SCAN", "program": "our DFT code", "energy_above_hull_meV_per_atom": 0, "magnetic_order": "none"}, "notes_on_the_results": {"notes": ["VASP then ran DD-RSH-CAM on three of the defect's structures and on the perfect cell, with the atoms held. Those are the states that were stable in r²SCAN or might become so, and the hybrid hasn't tested any other charge. The valence-band top is the perfect cell's highest level, moved by r²SCAN's step from its k-point to the true top, and the gap of 9.1 eV is DD-RSH-CAM's by our DFT code. DD-RSH-CAM's share of exact exchange falls from 100% at short range to 37% at long range, which is the inverse of the crystal's electronic permittivity, and is half way between at 0.3 Å.", "As the Fermi level rises through the gap, the defect's charge goes from +1 to 0, then −1. (+1/0) lies 5.55 eV above the valence-band top and 3.55 eV below the conduction-band bottom. (0/−1) lies 5.70 eV above the valence-band top and 3.40 eV below the conduction-band bottom.", "Counting from the valence-band top, the study from r²SCAN's energies, in HSE06's gap of 6.3 eV, has (+1/0) at 3.37 eV; (0/−1) at 3.70 eV. That puts (+1/0) 2.90 eV and (0/−1) 2.58 eV below HSE06's conduction-band bottom.", "At a charge of +1, it has 1 C at 1.47 Å, where O had 1 C at 1.29 Å. At a charge of 0, with one unpaired electron and 52% of the atoms' spin on one C, it has 1 C at 2.33 Å, 3 Ba at 2.63 to 2.68 Å and 2 O at 2.76 to 2.80 Å, where O had 1 C at 1.29 Å, 1 O at 2.23 Å and 2 Ba at 2.76 to 2.82 Å, and lies 0.6 Å off the site. At a charge of −1, it has 1 C at 2.47 Å, 3 Ba at 2.54 to 2.73 Å and 3 O at 2.76 to 2.88 Å, where O had 1 C at 1.29 Å, 2 O at 2.23 Å and 2 Ba at 2.83 Å, and lies 0.7 Å off the site, and one C atom has moved 1.1 Å away from the defect's site.", "At a charge of +1, DD-RSH-CAM leaves a force of 1.7 eV/Å, net of any in the perfect cell, on an atom, so that state might gain up to some tenths of an eV by relaxing.", "The charge 0 is stable by only 0.08 eV, which is within this method's error, so it may not be stable at all. In our tests on nine oxides of Zn, Cd or main-group metals, DD-RSH-CAM's gap was always wider than the measured one, by 0.7 eV on average. So this gap may be too wide, and levels may lie nearer one edge or both than is given."]}, "run_times": {"this_property": ["Our DFT code, r²SCAN DFPT permittivity and Born charges with their ground state (20 atoms, 36 k-points, further k-points of its own for the field's response): 12 s on 16 vCPUs (AMD EPYC).", "Our DFT code, RPA@r²SCAN dielectric matrix at one q-point with its ground state (20 atoms, 2 k-points, 1,273 empty bands, 150 eV screening cutoff): 30 s on 16 vCPUs (AMD EPYC).", "Our DFT code, DD-RSH-CAM single point (20 atoms, 24 k-points): 34 s on 16 vCPUs (Intel Xeon).", "Our DFT code, r²SCAN single point (20 atoms, 36 k-points): 11 s on 4 vCPUs (AMD EPYC).", "Our DFT code, HSE06 single point (20 atoms, 24 k-points): 39 s on 16 vCPUs (AMD EPYC).", "Our DFT code, r²SCAN single point with band energies (20 atoms, 90 k-points, bands at 4 k-points): 13 s on 4 vCPUs (AMD EPYC).", "Our DFT code, r²SCAN DFPT Γ-point phonons, permittivity and Born charges with their ground state (20 atoms, 36 k-points, further k-points of its own for the field's response): 31 s on 16 vCPUs (AMD EPYC).", "pydefect, finite-size charge corrections, 13 runs: 2 to 4 s each on 4 vCPUs, summing to 29 s.", "Its runs, timed or not, include those on the perfect crystal, and the semilocal search for the defect's structures."]}}